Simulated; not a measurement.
{"material": "amorphous SiO₂/largely crystalline HfO₂ with an oxide layer of 50% Nb and 50% Sn", "family": "dipole layers between amorphous silica and largely crystalline hafnia", "design": {"dopant": "Sn", "codopant": "Nb", "share": 50}, "added_cations_1e14_per_cm2": {"Nb": 3.63, "Sn": 3.63}, "method": "Learned potentials made this structure. NEP89 quenched the two films, and PET-MAD relaxed them, and then, with every mass set to 25 u, melted the middle of the stack at 5000 K, held it at 3200 K for 4.5 ps, cooled it to 1400 K in 9 ps and then to 100 K, and relaxed it. r²SCAN at 500 eV (PAW, Γ point, dipole correction) then relaxed it for up to 12 steps, towards 0.12 eV/Å. Atoms tagged 0 stayed where the potentials put them, and those tagged 2 moved as one body. The undoped stacks' and crystalline oxides' values were calculated beforehand in the DFT code, with the same PAW files. A threshold shift is the vacuum step of a blank, which is the same stack with a layer of HfO₂, less this stack's.", "check_against_measurements": "This method missed its check: for six elements, differences between mean shifts were 0.32 V off, where 0.25 was allowed and predicting no change gives 0.44. That supports a large change's direction, and not its size. The other quantities are unchecked. No measured shift was compared for Nb. No measured shift was compared for Sn.", "limits": "There is no silicon channel, gate metal or fixed charge, and the layer was put at the interface by hand. The potentials have no explicit long-range electrostatics. PET-MAD's energies favour large dipoles more than r²SCAN's do, so it probably exaggerates differences between layers. The slab's free faces can set its gap. The melt's height is fixed by an assumed volume for each oxide, which the added thickness mostly repeats.", "note": "This is one small glass. Its step scatters from glass to glass by 0.6 to 1.2 V, depending on the layer, so only the mean of many is a prediction. A state's shares are as the DFT code divides it among the atoms, and another division would give other shares.", "zero_of_the_shifts": "The blank only adds HfO₂ to HfO₂, which should shift nothing, yet its vacuum step lies 0.26 ± 0.05 V from that of the stack with no layer, for an unknown cause. So the zero of these shifts is unsure by about that much, and those from the blank were mostly more negative than the measured ones. This layer's mean shift is negative from the blank and positive from the stack with no layer, so the calculation doesn't show which way it moves a threshold.", "threshold_shift_of_all_cells_V": {"mean": -0.095, "standard_error": 0.073, "cells": 119, "mean_from_the_stack_with_no_layer": 0.182}, "r2SCAN": {"vacuum_step_hafnia_less_silica_eV": -2.235, "slab_gap_eV": 3.397, "highest_filled_state_shares": {"Si": 0.03, "O": 0.96, "Hf": 0.0, "Nb": 0.0, "Sn": 0.01}, "lowest_empty_state_shares": {"Si": 0.0, "O": 0.35, "Hf": 0.06, "Nb": 0.57, "Sn": 0.02}, "threshold_shift_V": 0.63, "largest_force_left_eV_per_angstrom": 0.09, "dopants": {"Nb": {"effective_coordination_number": 4.46, "oxygen_bond_angstrom": 1.906, "share_of_its_oxygens_on_Si": 0.12, "share_of_its_oxygens_on_Hf": 0.62}, "Sn": {"effective_coordination_number": 5.03, "oxygen_bond_angstrom": 2.027, "share_of_its_oxygens_on_Si": 0.24, "share_of_its_oxygens_on_Hf": 0.65}}, "Si_O_Si_bridges": 45, "oxygens_on_one_Si": 6, "O_O_bonds": 0}, "structure_from_the_learned_potentials": {"cell_angstrom": [10.5, 10.5, 30.0], "elements": "Si Si O O Si O O Si O Si Si Si O O O O Si Si O O O O Si O O O O O Si O Si O O O O O Si O Si O Si O O O O O O O O O Si O Si Si Si Si O Si O O O O O Si Si O O O O O O Si O Hf O Hf O O O O O O O O O Hf O Hf Hf O O O O O O Hf Hf O Hf Hf O O O O O O Hf Hf O Hf Hf Hf O O Hf O Hf O O Hf O Hf O O Hf Hf O Hf O O O O O O Hf O O O O Hf O Hf O O O Nb O O O Sn O O O O O Sn O Nb O O Nb O O O Nb O O Sn O Sn", "tags": "01100001000110100010110101011010010101101011100000010111000111101101010122212111112121121221121211112112222111212221222222221211222111221122111111111111111111111111111111", "positions_angstrom": [[4.136, 7.156, 6.536], [10.013, 10.221, 14.074], [9.989, 2.917, 10.392], [8.192, 3.64, 8.854], [0.783, 10.255, 6.188], [3.46, 0.611, 9.22], [5.888, 6.121, 8.754], [3.633, 6.524, 11.7], [10.328, 5.417, 8.133], [1.398, 2.364, 6.681], [1.23, 7.497, 6.107], [7.637, 9.002, 12.533], [7.685, 7.622, 11.665], [1.045, 3.868, 6.257], [7.965, 7.406, 20.162], [9.166, 0.664, 9.053], [3.33, 0.616, 7.612], [4.938, 7.411, 9.151], [6.543, 8.826, 13.772], [4.761, 0.127, 7.073], [6.143, 1.292, 13.393], [4.641, 6.109, 12.875], [5.347, 4.935, 7.732], [5.358, 1.218, 10.864], [4.253, 4.158, 8.642], [6.505, 9.161, 19.488], [7.31, 9.97, 7.289], [1.305, 6.731, 10.102], [8.852, 6.637, 11.096], [4.71, 5.647, 6.417], [8.488, 3.539, 10.442], [0.608, 2.029, 8.062], [0.932, 1.259, 5.552], [2.996, 0.288, 11.785], [3.703, 7.352, 8.095], [3.152, 5.247, 10.836], [5.804, 9.42, 7.357], [3.253, 2.714, 10.651], [5.438, 4.679, 12.797], [8.168, 1.87, 6.907], [10.412, 1.635, 9.492], [9.794, 10.191, 6.784], [9.083, 9.253, 13.189], [7.32, 10.299, 11.641], [0.946, 8.99, 11.312], [0.265, 6.257, 5.664], [1.03, 7.616, 7.736], [5.348, 8.243, 6.289], [2.071, 10.156, 7.206], [5.714, 8.797, 8.861], [7.937, 3.423, 7.281], [8.453, 5.068, 10.995], [8.584, 0.428, 7.531], [3.776, 1.184, 10.671], [4.061, 4.05, 10.281], [1.02, 7.412, 11.548], [6.418, 3.913, 7.104], [10.377, 4.962, 6.57], [2.784, 7.264, 5.679], [4.413, 7.507, 10.669], [10.143, 6.781, 12.1], [7.601, 2.482, 11.323], [0.801, 0.211, 13.215], [0.256, 6.779, 8.901], [6.63, 1.265, 11.861], [6.923, 5.011, 13.319], [2.973, 2.084, 6.983], [9.35, 7.224, 9.633], [0.846, 8.879, 5.337], [9.27, 1.044, 14.581], [8.918, 4.305, 6.326], [1.4, 10.47, 11.727], [3.736, 0.369, 24.599], [10.355, 7.367, 23.136], [6.222, 2.117, 22.836], [4.019, 5.489, 20.438], [6.219, 5.616, 22.843], [4.217, 4.508, 18.666], [5.278, 2.058, 18.999], [5.042, 3.847, 21.06], [7.344, 3.057, 15.149], [4.651, 7.399, 21.021], [0.97, 9.115, 22.843], [2.564, 0.47, 20.623], [0.968, 5.618, 22.849], [1.078, 3.892, 19.504], [10.268, 7.329, 21.0], [2.442, 2.118, 24.228], [6.28, 0.439, 18.223], [8.984, 3.866, 24.604], [8.945, 2.122, 22.64], [8.684, 0.02, 17.137], [9.92, 3.312, 16.647], [3.698, 2.124, 22.644], [5.006, 0.39, 21.054], [10.355, 3.867, 23.133], [3.83, 2.146, 20.471], [2.086, 8.701, 19.743], [9.934, 5.222, 16.961], [8.932, 2.115, 20.554], [6.22, 9.116, 22.84], [2.049, 5.981, 19.816], [6.506, 5.663, 19.51], [3.696, 9.115, 22.647], [3.733, 3.866, 24.602], [8.942, 5.616, 22.648], [2.441, 5.616, 24.232], [1.069, 0.377, 19.362], [4.225, 10.176, 18.442], [8.549, 9.324, 20.542], [2.441, 9.115, 24.231], [8.52, 5.464, 20.516], [8.984, 0.37, 24.594], [8.982, 7.367, 24.606], [7.69, 9.115, 24.228], [5.126, 3.654, 16.54], [10.358, 0.367, 23.127], [6.543, 3.866, 24.654], [3.693, 5.616, 22.646], [7.692, 2.118, 24.224], [3.732, 7.366, 24.601], [5.108, 0.368, 23.13], [6.545, 0.369, 24.654], [1.293, 3.865, 24.66], [4.022, 9.285, 20.375], [7.69, 5.616, 24.231], [7.681, 4.969, 17.264], [6.265, 3.84, 18.426], [1.295, 0.368, 24.654], [1.292, 7.369, 24.663], [6.542, 7.367, 24.656], [5.438, 0.732, 16.27], [10.104, 0.3, 21.029], [10.042, 9.235, 19.098], [5.104, 3.866, 23.128], [8.944, 9.113, 22.646], [9.226, 5.816, 15.247], [0.493, 7.306, 17.549], [0.97, 2.119, 22.84], [5.105, 7.365, 23.13], [3.139, 1.903, 15.92], [3.303, 0.035, 16.693], [1.438, 10.3, 17.466], [10.101, 3.925, 21.045], [4.797, 7.313, 18.458], [9.744, 8.937, 17.088], [5.419, 4.194, 11.209], [7.75, 0.615, 19.964], [8.391, 7.734, 17.353], [5.421, 2.299, 14.965], [0.877, 0.858, 10.497], [4.634, 3.642, 13.743], [9.944, 5.436, 19.059], [10.456, 2.119, 19.234], [7.724, 3.624, 20.038], [3.206, 3.454, 17.211], [6.307, 8.968, 16.965], [0.854, 7.348, 19.449], [7.364, 2.156, 17.734], [2.341, 7.156, 12.438], [6.56, 7.453, 18.561], [2.535, 3.78, 20.8], [10.401, 9.246, 15.345], [1.522, 4.531, 17.517], [5.613, 8.392, 15.356], [2.457, 2.252, 18.753], [5.947, 6.602, 15.592], [7.376, 5.12, 15.223], [3.84, 9.007, 15.483], [8.65, 1.918, 16.213]]}, "structure_after_r2SCAN": {"cell_angstrom": [10.5, 10.5, 30.0], "elements": "Si Si O O Si O O Si O Si Si Si O O O O Si Si O O O O Si O O O O O Si O Si O O O O O Si O Si O Si O O O O O O O O O Si O Si Si Si Si O Si O O O O O Si Si O O O O O O Si O Hf O Hf O O O O O O O O O Hf O Hf Hf O O O O O O Hf Hf O Hf Hf O O O O O O Hf Hf O Hf Hf Hf O O Hf O Hf O O Hf O Hf O O Hf Hf O Hf O O O O O O Hf O O O O Hf O Hf O O O Nb O O O Sn O O O O O Sn O Nb O O Nb O O O Nb O O Sn O Sn", "tags": "01100001000110100010110101011010010101101011100000010111000111101101010122212111112121121221121211112112222111212221222222221211222111221122111111111111111111111111111111", "positions_angstrom": [[4.136, 7.156, 6.536], [10.267, 10.134, 13.947], [10.057, 2.889, 10.373], [8.192, 3.64, 8.854], [0.783, 10.255, 6.188], [3.46, 0.611, 9.22], [5.888, 6.121, 8.754], [3.729, 6.498, 11.739], [10.328, 5.417, 8.133], [1.398, 2.364, 6.681], [1.23, 7.497, 6.107], [7.886, 8.991, 12.482], [7.771, 7.604, 11.648], [1.045, 3.868, 6.257], [8.586, 7.565, 20.154], [9.166, 0.664, 9.053], [3.33, 0.616, 7.612], [4.938, 7.411, 9.151], [6.891, 8.867, 13.792], [4.761, 0.127, 7.073], [6.254, 1.246, 13.28], [4.821, 6.169, 12.872], [5.347, 4.935, 7.732], [5.555, 1.064, 10.734], [4.253, 4.158, 8.642], [7.132, 9.33, 19.456], [7.31, 9.97, 7.289], [1.334, 6.619, 10.077], [8.937, 6.622, 11.084], [4.71, 5.647, 6.417], [8.572, 3.536, 10.412], [0.608, 2.029, 8.062], [0.932, 1.259, 5.552], [3.168, 0.22, 11.718], [3.703, 7.352, 8.095], [3.258, 5.19, 10.92], [5.804, 9.42, 7.357], [3.52, 2.675, 10.74], [5.702, 4.789, 12.751], [8.168, 1.87, 6.907], [10.448, 1.593, 9.482], [9.794, 10.191, 6.784], [9.379, 9.136, 13.061], [7.587, 10.298, 11.611], [1.143, 8.915, 11.231], [0.265, 6.257, 5.664], [1.03, 7.616, 7.736], [5.348, 8.243, 6.289], [2.071, 10.156, 7.206], [5.714, 8.797, 8.861], [7.937, 3.423, 7.281], [8.568, 5.06, 10.959], [8.584, 0.428, 7.531], [3.961, 1.13, 10.634], [4.206, 4.055, 10.302], [1.121, 7.339, 11.515], [6.418, 3.913, 7.104], [10.377, 4.962, 6.57], [2.784, 7.264, 5.679], [4.416, 7.504, 10.669], [10.228, 6.757, 12.081], [7.685, 2.497, 11.306], [1.028, 0.183, 13.117], [0.256, 6.779, 8.901], [6.792, 1.214, 11.77], [7.191, 5.17, 13.25], [2.973, 2.084, 6.983], [9.389, 7.27, 9.638], [0.846, 8.879, 5.337], [9.394, 0.881, 14.426], [8.918, 4.305, 6.326], [1.579, 10.408, 11.618], [4.482, 0.501, 24.442], [11.102, 7.499, 22.978], [6.968, 2.25, 22.678], [4.688, 5.63, 20.279], [6.966, 5.748, 22.685], [4.92, 4.662, 18.511], [5.982, 2.175, 18.875], [5.763, 4.001, 20.879], [7.86, 3.075, 14.909], [5.42, 7.516, 20.891], [1.717, 9.247, 22.686], [3.24, 0.608, 20.476], [1.715, 5.75, 22.691], [1.801, 4.024, 19.333], [10.972, 7.348, 20.812], [3.189, 2.25, 24.07], [6.972, 0.537, 18.095], [9.731, 3.998, 24.446], [9.692, 2.254, 22.482], [9.156, 0.04, 17.083], [10.597, 3.239, 16.284], [4.445, 2.256, 22.486], [5.689, 0.526, 20.912], [11.102, 3.999, 22.975], [4.534, 2.268, 20.321], [2.761, 8.817, 19.606], [10.514, 5.13, 16.709], [9.656, 2.265, 20.396], [6.967, 9.248, 22.683], [2.748, 6.093, 19.587], [7.276, 5.796, 19.285], [4.443, 9.247, 22.489], [4.48, 3.999, 24.444], [9.689, 5.748, 22.49], [3.188, 5.748, 24.075], [1.741, 0.481, 19.225], [4.888, 10.312, 18.353], [9.205, 9.479, 20.433], [3.188, 9.248, 24.073], [9.282, 5.633, 20.347], [9.731, 0.502, 24.436], [9.729, 7.499, 24.448], [8.437, 9.247, 24.071], [5.829, 3.774, 16.414], [11.105, 0.499, 22.969], [7.29, 3.998, 24.496], [4.44, 5.748, 22.488], [8.439, 2.25, 24.066], [4.48, 7.498, 24.443], [5.855, 0.5, 22.972], [7.292, 0.501, 24.496], [2.04, 3.997, 24.502], [4.717, 9.403, 20.235], [8.437, 5.748, 24.073], [8.41, 4.848, 17.077], [6.971, 3.93, 18.324], [2.042, 0.5, 24.496], [2.039, 7.501, 24.506], [7.289, 7.5, 24.498], [6.099, 0.814, 16.198], [10.812, 0.429, 20.878], [10.678, 9.322, 18.968], [5.851, 3.999, 22.971], [9.691, 9.245, 22.488], [9.718, 5.83, 15.078], [1.097, 7.476, 17.383], [1.717, 2.251, 22.683], [5.852, 7.497, 22.972], [3.862, 2.037, 15.781], [3.968, 0.168, 16.626], [2.112, 10.467, 17.341], [10.848, 4.071, 20.881], [5.355, 7.452, 18.422], [10.206, 8.944, 17.002], [5.605, 4.3, 11.16], [8.453, 0.769, 19.85], [8.903, 7.71, 17.356], [5.892, 2.359, 14.858], [0.948, 0.8, 10.447], [5.007, 3.726, 13.734], [10.629, 5.521, 18.822], [11.164, 2.25, 19.065], [8.456, 3.776, 19.917], [3.905, 3.621, 17.056], [6.887, 9.028, 16.931], [1.537, 7.465, 19.243], [8.055, 2.254, 17.625], [2.399, 7.056, 12.462], [7.135, 7.611, 18.56], [3.244, 3.925, 20.656], [10.747, 9.229, 15.231], [2.16, 4.593, 17.307], [6.102, 8.37, 15.401], [3.19, 2.408, 18.596], [6.508, 6.596, 15.666], [7.856, 5.124, 15.092], [4.355, 9.026, 15.543], [9.163, 1.961, 16.011]]}, "run_times": ["melt and quench of 2 cells with the learned potential PET-MAD, 64 runs (170 atoms): 2,131 to 8,545 s each on 4 vCPUs (AMD EPYC, Intel Xeon).", "r²SCAN relaxation, 128 runs (170 atoms): 104 to 881 s each on 16 vCPUs (AMD EPYC, Intel Xeon).", "HSE06 single point, 3 runs (170 atoms): 659 to 1,040 s each on 16 vCPUs (AMD EPYC, Intel Xeon)."]}